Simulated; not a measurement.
{"property": "binding energies and charge levels of a defect pair", "host": "diamond", "formula": "C", "space_group": "Fd-3m", "defect": "B on a site of C next to Mg on a site of C", "symbol": "B_C–Mg_C", "method": "The defects' values and the gaps are calculated by DFT, and not measured. The main ones are the hybrid HSE06's, with r²SCAN's beside them where those were obtained. The program is the DFT code, a plane-wave PAW code, at 420 eV, with one mean-value k-point in each supercell. In every functional the cell is held at r²SCAN's lattice, and the host's sites and the distances between them are r²SCAN's. At each charge r²SCAN relaxed many starts in the small cell (sites, bonds made or broken, spins and random moves), and the best of those in the main cell. HSE06 then relaxed the best few at the charges that might be stable, with further starts where a carrier might settle on one atom. In the main cell the lowest states' energies add r²SCAN's change from that k-point to a 2×2×2 mesh. Charged cells have Kumagai and Oba's correction (Phys. Rev. B 89, 195205), by our own code, with the static permittivity. Band edges are the perfect crystal's in the same functional, a hybrid's from a coarse mesh plus r²SCAN's change to a fine one, and they aren't shifted to the measured gap. As a check of the size, r²SCAN's lowest structures were relaxed again in the large cell. There is no spin–orbit coupling, dispersion term or vibrational energy. Each run's spin is collinear and fixed. Open shells with no net spin were tried only on dangling bonds in a covalent crystal, or where some moments had turned over by themselves. Holes on separate anions were mostly tried only with parallel spins, so their net spin is undecided.", "known_error": "Against 60 measured levels of pairs, most of them in Si and none a deep one in an oxide, this method's HSE06 missed by 0.09 eV on average and by at most 0.42, so close levels or spins may be in the wrong order, and 14 of the 60 came out metastable or at or beyond a band's edge. Against 18 measured binding energies HSE06 missed by 0.21 eV on average and by at most 0.74, nearly always binding too strongly. Other functionals' values weren't checked against measurements. Levels in wide-gap oxides and nitrides are probably less sure, since they move with the share of exact exchange. The large cell moved about 95% of r²SCAN's levels and bindings by 0.09 eV or less, though it tends to move a layered host's further. Searching 61 defects again, with three times the random moves, found a lower state in HSE06 for 5 of them, by 0.2 to 0.5 eV, and at 7 of 183 stable charges.", "definitions": "The two parts are nearest neighbours of their kinds of site, and an interstitial lies beside its partner or on an atom beside it. A binding energy is the separate parts' energy less the pair's, so it's positive where they attract. At a fixed charge the parts share it in the cheapest way that their counted states allow, which may leave a hole (h⁺) or an electron (e⁻) to the crystal. At a given Fermi level each has its own stable charge, and electrons come and go at that level. A neutral defect is the lowest of its neutral state and its charged ones with their carriers given to the crystal, at the band's edge or self-trapped. Each charge has the lowest sites, shape and spin that were found for it, so a level may join states on unlike sites. Levels are thermodynamic. Stable charges, structures and unlabelled values are HSE06's. A level at or just beyond an edge is of a localised state, and may lie inside the real gap, above all where HSE06's is too narrow. Another functional's values are for the same charges, from its own valence band, and may lie outside its own gap. They're left out where no such state was obtained in it, or its lowest isn't counted. A state isn't counted if a carrier has over 30% of its weight spread on the far half of the atoms, so shallow, hydrogen-like levels are missing, and such a donor or acceptor shows as charged across the gap. Nor is one in which the host breaks down at an extreme charge, by joining its anions with more holes than the parts bring or by further atoms leaving their sites, though most that have a milder charge's shape do count, as do most pairs with v_O at +2. Such states weren't searched in full. A state's energy is its cell's less the perfect cell's, with its electrons exchanged at the valence band's top and no reservoir for its atoms. Its nearest atoms are in Å from its middle. An atom's moment is the spin in its share of the cell, which can be a neighbour's dangling bond's. A small v is a vacancy.", "notes_with_values_in_HSE06_unless_they_name_another_method": ["Some of these results are doubtful; see the notes after them."], "band_gap_eV": {"HSE06": 5.3, "r2SCAN": 4.36}, "binding_energies": {"at_fixed_charge": [{"reaction": "B_C(-1) + Mg_C(+1) + h⁺ → B_C–Mg_C(+1)", "binding_eV": {"HSE06": 3.03}}, {"reaction": "B_C(-1) + Mg_C(+1) → B_C–Mg_C(0)", "binding_eV": {"HSE06": 1.71, "r2SCAN": 1.47, "r2SCAN_in_the_large_cell": 1.46}}, {"reaction": "B_C(-1) + Mg_C(0) → B_C–Mg_C(-1)", "binding_eV": {"HSE06": 0.93, "r2SCAN": 0.66, "r2SCAN_in_the_large_cell": 0.62}}, {"reaction": "B_C(-1) + Mg_C(-1) → B_C–Mg_C(-2)", "binding_eV": {"HSE06": -1.06, "r2SCAN": -1.15, "r2SCAN_in_the_large_cell": -1.15}}], "by_fermi_level_in_HSE06": [{"fermi_level": "the valence band's top", "reaction": "B_C(-1) + Mg_C(+1) → B_C–Mg_C(+1) + e⁻", "binding_eV": {"HSE06": 3.03}}, {"fermi_level": "mid-gap", "reaction": "B_C(-1) + Mg_C(-1) → B_C–Mg_C(-1) + e⁻", "binding_eV": {"HSE06": 0.38}}, {"fermi_level": "the conduction band's bottom", "reaction": "B_C(-1) + Mg_C(-2) → B_C–Mg_C(-2) + e⁻", "binding_eV": {"HSE06": -3.45}}], "between_neutral_defects_in_HSE06": {"binding_eV": {"HSE06": 3.03}, "with_their_carriers_in_the_crystal": ["B_C(-1)"]}}, "stable_charges_in_HSE06": [1, 0, -1, -2], "charge_transition_levels": [{"transition": "(+1/0)", "above_valence_band_eV": {"HSE06": 1.32, "r2SCAN": 0.88, "r2SCAN_in_the_large_cell": 0.9}, "below_conduction_band_in_HSE06_eV": 3.99}, {"transition": "(0/-1)", "above_valence_band_eV": {"HSE06": 2.1, "r2SCAN": 1.7, "r2SCAN_in_the_large_cell": 1.72}, "below_conduction_band_in_HSE06_eV": 3.21}, {"transition": "(-1/-2)", "above_valence_band_eV": {"HSE06": 4.1, "r2SCAN": 3.49, "r2SCAN_in_the_large_cell": 3.47}, "below_conduction_band_in_HSE06_eV": 1.21}], "parts_alone": {"B_C": {"stable_charges_in_HSE06": [-1], "charge_transition_levels": []}, "Mg_C": {"stable_charges_in_HSE06": [1, 0, -1, -2], "charge_transition_levels": [{"transition": "(+1/0)", "above_valence_band_eV": {"HSE06": 1.32, "r2SCAN": 0.88, "r2SCAN_in_the_large_cell": 0.88}, "below_conduction_band_in_HSE06_eV": 3.99}, {"transition": "(0/-1)", "above_valence_band_eV": {"HSE06": 2.1, "r2SCAN": 1.68, "r2SCAN_in_the_large_cell": 1.69}, "below_conduction_band_in_HSE06_eV": 3.2}, {"transition": "(-1/-2)", "above_valence_band_eV": {"HSE06": 2.92, "r2SCAN": 2.5, "r2SCAN_in_the_large_cell": 2.5}, "below_conduction_band_in_HSE06_eV": 2.38}]}}, "states": [{"method": "HSE06, with r²SCAN's change to the finer mesh in its energy", "charge": 3, "stable_for_fermi_levels_eV": null, "net_spin_μB": 0, "structure": "One B lies 0.68 Å from a 4-fold site of C, with 3 C at 1.53 Å and 1 Mg at 1.85 Å. One Mg lies 0.37 Å from a 4-fold site of C, with 1 B at 1.85 Å and 11 C at 1.97 to 2.57 Å. Those two atoms are 1.85 Å apart.", "energy_eV": {"HSE06": -1567.374}, "of_which_Kumagai_Oba_correction_eV": 2.543}, {"method": "HSE06, with r²SCAN's change to the finer mesh in its energy", "charge": 2, "stable_for_fermi_levels_eV": null, "net_spin_μB": 1, "structure": "One B lies 0.65 Å from a 4-fold site of C, with 3 C at 1.52 to 1.53 Å and 1 Mg at 1.86 Å. One Mg lies 0.34 Å from a 4-fold site of C, with 1 B at 1.86 Å and 11 C at 1.93 to 2.60 Å. Those two atoms are 1.86 Å apart. Its largest moments, in μB, are 0.47 on C, 0.38 on C and -0.25 on C.", "energy_eV": {"HSE06": -1568.418}, "of_which_Kumagai_Oba_correction_eV": 1.221}, {"method": "HSE06, with r²SCAN's change to the finer mesh in its energy", "charge": 1, "stable_for_fermi_levels_eV": [0.0, 1.32], "net_spin_μB": 2, "structure": "One B lies 0.64 Å from a 4-fold site of C, with 3 C at 1.52 to 1.53 Å and 1 Mg at 1.86 Å. One Mg lies 0.32 Å from a 4-fold site of C, with 1 B at 1.86 Å and 11 C at 1.92 to 2.57 Å. Those two atoms are 1.86 Å apart. Its largest moments, in μB, are 0.43 on C, 0.41 on C, 0.41 on C and 0.13 on Mg.", "energy_eV": {"HSE06": -1568.848}, "of_which_Kumagai_Oba_correction_eV": 0.349, "nearest_atoms": ["B 0.54 0.54 -0.54", "Mg -0.54 -0.54 0.54", "C 1.10 1.10 0.76", "C -0.76 1.10 -1.10", "C 1.10 -0.76 -1.10", "C -1.76 -1.76 -0.30", "C 0.30 -1.76 1.76", "C -1.76 0.31 1.76", "C 1.99 1.99 -0.18", "C 0.18 1.99 -1.99", "C 1.99 0.18 -1.99"]}, {"method": "HSE06, with r²SCAN's change to the finer mesh in its energy", "charge": 0, "stable_for_fermi_levels_eV": [1.32, 2.1], "net_spin_μB": 1, "structure": "One Mg lies on a 4-fold site of C, with 11 C at 1.87 to 2.59 Å and 1 B at 1.88 Å. One B lies 0.60 Å from a 4-fold site of C, with 3 C at 1.52 Å and 1 Mg at 1.88 Å. Those two atoms are 1.88 Å apart. Its largest moments, in μB, are 0.47 on C.", "energy_eV": {"HSE06": -1567.53}, "of_which_Kumagai_Oba_correction_eV": 0, "nearest_atoms": ["Mg 0.54 -0.54 -0.54", "B -0.54 0.54 0.54", "C 0.74 1.12 1.12", "C -1.12 -0.74 1.12", "C -1.12 1.12 -0.74", "C 1.70 -1.73 0.33", "C 1.70 0.33 -1.73", "C -0.35 -1.75 -1.75", "C -0.20 2.01 2.01", "C -2.01 0.20 2.01", "C -2.01 2.01 0.20"]}, {"method": "HSE06, with r²SCAN's change to the finer mesh in its energy", "charge": -1, "stable_for_fermi_levels_eV": [2.1, 4.1], "net_spin_μB": 0, "structure": "One Mg lies on a 4-fold site of C, with 11 C at 1.86 to 2.58 Å and 1 B at 1.90 Å. One B lies 0.55 Å from a 4-fold site of C, with 3 C at 1.52 Å and 1 Mg at 1.90 Å. Those two atoms are 1.90 Å apart.", "energy_eV": {"HSE06": -1565.432}, "of_which_Kumagai_Oba_correction_eV": 0.237, "nearest_atoms": ["Mg 0.55 -0.55 -0.55", "B -0.55 0.55 0.55", "C 0.71 1.15 1.15", "C -1.15 -0.71 1.15", "C -1.15 1.15 -0.71", "C -0.39 -1.68 -1.68", "C 1.68 0.39 -1.68", "C 1.68 -1.68 0.39", "C -2.04 0.23 2.04", "C -0.23 2.04 2.04", "C -2.04 2.04 0.23"], "next_state_found": {"method": "HSE06", "higher_by_eV": {"HSE06": 1.2}, "net_spin_μB": 2, "structure": "One Mg lies on a 4-fold site of C, with 1 B at 1.85 Å and 11 C at 1.85 to 2.58 Å. One B lies 0.45 Å from a 4-fold site of C, with 3 C at 1.53 Å and 1 Mg at 1.85 Å. Those two atoms are 1.85 Å apart. Its largest moments, in μB, are 0.51 on B, 0.48 on C, 0.19 on Mg, 0.10 on C and 0.10 on C."}}, {"method": "HSE06, with r²SCAN's change to the finer mesh in its energy", "charge": -2, "stable_for_fermi_levels_eV": [4.1, 5.3], "net_spin_μB": 1, "structure": "One Mg lies on a 4-fold site of C, with 11 C at 1.85 to 2.57 Å and 1 B at 1.87 Å. One B lies 0.43 Å from a 4-fold site of C, with 3 C at 1.53 Å and 1 Mg at 1.87 Å. Those two atoms are 1.87 Å apart. Its largest moments, in μB, are 0.52 on B and 0.12 on Mg.", "energy_eV": {"HSE06": -1561.336}, "of_which_Kumagai_Oba_correction_eV": 1.087, "nearest_atoms": ["Mg -0.54 0.54 0.54", "B 0.54 -0.54 -0.54", "C 1.23 -1.23 0.64", "C -0.64 -1.23 -1.23", "C 1.23 0.64 -1.23", "C -1.64 1.64 -0.46", "C 0.46 1.64 1.64", "C -1.64 -0.46 1.64"]}, {"method": "HSE06, with r²SCAN's change to the finer mesh in its energy", "charge": -3, "stable_for_fermi_levels_eV": null, "net_spin_μB": 0, "structure": "One B lies 0.35 Å from a 4-fold site of C, with 3 C at 1.52 Å and 1 Mg at 1.86 Å. One Mg lies on a 4-fold site of C, with 11 C at 1.84 to 2.57 Å and 1 B at 1.86 Å. Those two atoms are 1.86 Å apart.", "energy_eV": {"HSE06": -1554.998}, "of_which_Kumagai_Oba_correction_eV": 2.536}], "search": {"charges_tried": [-5, -4, -3, -2, -1, 0, 1, 2, 3], "r2SCAN_relaxations_in_the_small_cell": 322, "r2SCAN_relaxations_in_the_main_cell": 14, "HSE06_relaxations": 10}, "host_crystal": {"lattice": "relaxed in r²SCAN", "primitive_cell_Å": ["0.0000 1.7800 -1.7800", "-1.7800 -1.7800 0.0000", "0.0000 1.7800 1.7800"], "atoms_Å": ["C -1.3350 0.4450 -1.3350", "C -0.4450 1.3350 1.3350"], "static_permittivity_in_r2SCAN_xx_yy_zz": [5.8, 5.8, 5.8], "supercells": {"small": {"atoms": 96, "nearest_image_Å": 8.7}, "main": {"atoms": 216, "nearest_image_Å": 10.7, "matrix": [[-3, 0, 3], [-3, 0, -3], [-3, -6, -3]], "k_point": [0.23, -0.23, -0.25]}, "large": {"atoms": 512, "nearest_image_Å": 14.2}}}, "notes_on_the_results": {"notes_with_values_in_HSE06_unless_they_name_another_method": ["B_C(0) has a state whose carrier is too diffuse for this cell (32% of it is on the far half of the atoms), which isn't counted. As the cell gives it, it would be stable by up to 0.30 eV, so a level near that band may be missing."]}, "run_times": ["search of many r²SCAN relaxations, four at a time, in the small cell, 13 runs (96 atoms): 147 to 909 s each on 16 vCPUs (AMD EPYC, Intel Xeon).", "r²SCAN relaxation, in the main cell, 18 runs: 29 to 170 s each on 8 vCPUs (AMD EPYC).", "HSE06 band edges, in the primitive cell (2 atoms): 8 s on 32 vCPUs (AMD EPYC).", "r²SCAN band edges, in the primitive cell, 2 runs (2 atoms): 6 to 27 s each on 32 vCPUs (AMD EPYC).", "HSE06 relaxation, in the main cell, 11 runs: 4 to 17 s each on one H100.", "r²SCAN single point, in the main cell on 2×2×2 k-points, 18 runs: 36 to 206 s each on 16 vCPUs (AMD EPYC, Intel Xeon).", "r²SCAN single point, in the main cell, 7 runs: 24 to 66 s each on 8 vCPUs (AMD EPYC).", "r²SCAN relaxation, in the large cell: 44 s on 32 vCPUs (AMD EPYC).", "r²SCAN relaxation, in the large cell, 5 runs: 6 to 10 s each on one H100."]}